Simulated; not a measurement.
{"formula": "C20H12Br2N2", "space_group": "P-1", "property": "refractive index and optical absorption", "method": {"name": "r²SCAN+rVV10 by independent particles, moved to HSE06's gap, without excitons, local fields, phonons or spin–orbit coupling", "program": "dft", "known_error": "In our tests on three crystals of molecules or rare-gas atoms the refractive index was 6 to 9% too high, partly because their relaxed cells are denser than the measured ones."}, "notes": ["Local fields, which are strong in a molecule or a molecular ion, would lower the index most along its bonds, and can halve the birefringence.", "The onsets rest on HSE06's gap, which is too narrow in such crystals, and leave out excitons, which lower a real edge and so take back much of that error, or reverse it. In our two tests, that gap lay 0.3 and 0.4 eV above the measured edge of absorption.", "The remaining notes are on the crystal's structure and ground state.", "In a crystal of molecules, the gap in r²SCAN+rVV10 was typically 35 to 45% narrower than by G₀W₀ in our tests."], "values": {"refractive_index_at_long_wavelengths": 1.94, "electronic_permittivity": 3.75, "refractive_index_at_589_nm": 2.04, "refractive_index_at_589_nm_by_polarisation": {"at 31° from c": 1.67, "at 54° from a": 2.04, "at 32° from b": 2.35}, "birefringence_at_long_wavelengths": 0.53, "birefringence_at_589_nm": 0.674, "abbe_number": 10, "onset_of_direct_absorption_at_1_per_μm_eV": 3.38, "onset_above_band_gap_eV": 0.1, "onset_of_direct_absorption_at_10_per_μm_eV": 3.44, "direct_absorption_at_589_nm_per_μm": 0, "efficiency_of_an_ideal_solar_cell_0.5_μm_thick_by_direct_absorption_percent": 1.7}, "structure": {"cell": {"a": 5.957, "b": 11.793, "c": 11.83, "alpha": 104.98, "beta": 90.37, "gamma": 98.18}, "sites": [["C", "2i", -0.0045, 0.3576, 0.1544], ["C", "2i", 0.0239, 0.5244, 0.8275], ["C", "2i", 0.0364, 0.2094, 0.5429], ["C", "2i", 0.0692, 0.3121, 0.5045], ["C", "2i", 0.0957, 0.6704, 0.5698], ["C", "2i", 0.1384, 0.564, 0.2443], ["C", "2i", 0.1541, 0.8757, 0.4927], ["C", "2i", 0.1798, 0.3247, 0.2073], ["C", "2i", 0.2414, 0.9665, 0.1863], ["C", "2i", 0.2666, 0.8483, 0.1399], ["C", "2i", 0.2885, 0.7553, 0.6089], ["C", "2i", 0.3172, 0.5344, 0.2987], ["C", "2i", 0.3145, 0.8582, 0.5697], ["C", "2i", 0.3416, 0.4142, 0.2813], ["C", "2i", 0.3442, 0.0888, 0.9022], ["C", "2i", 0.3704, 0.9713, 0.8529], ["C", "2i", 0.385, 0.1824, 0.2335], ["C", "2i", 0.422, 0.0573, 0.1912], ["C", "2i", 0.4654, 0.7284, 0.6821], ["C", "2i", 0.4746, 0.8224, 0.0962], ["H", "2i", 0.0776, 0.5892, 0.5978], ["H", "2i", 0.1265, 0.7116, 0.9014], ["H", "2i", 0.1202, 0.6564, 0.2575], ["H", "2i", 0.0802, 0.9887, 0.2204], ["H", "2i", 0.1647, 0.4985, 0.8684], ["H", "2i", 0.1262, 0.7782, 0.1373], ["H", "2i", 0.1785, 0.954, 0.4599], ["H", "2i", 0.2168, 0.3792, 0.5342], ["H", "2i", 0.1866, 0.1109, 0.9407], ["H", "2i", 0.228, 0.9021, 0.851], ["H", "2i", 0.4403, 0.6016, 0.3556], ["H", "2i", 0.4637, 0.9246, 0.5963], ["N", "2i", 0.2075, 0.2093, 0.1843], ["N", "2i", 0.4871, 0.6153, 0.6623], ["Br", "2i", 0.2471, 0.1882, 0.6545], ["Br", "2i", 0.4836, 0.3384, 0.9657]], "relaxed_in": "r²SCAN+rVV10", "starting_structure": "a measured one from the Crystallography Open Database"}, "ground_state": {"method": "r²SCAN+rVV10", "program": "dft", "energy_above_hull_meV_per_atom": 293, "magnetic_order": "none"}, "notes_on_the_results": {"notes": ["Every transition is moved up by 0.68 eV, which makes the least direct gap 3.38 eV, as in HSE06. The band gap in HSE06 is 3.28 eV, and without phonons nothing is absorbed between the two.", "The transition across r²SCAN+rVV10's least direct gap, at Γ, is forbidden or nearly so: its Kane energy 2|p|²/m is under 0.01 eV. The first transition at that point whose mean Kane energy is 1 eV or more lies 0.08 eV higher. But absorption is strong just above that gap, so the transition across the least direct gap doesn't describe the edge.", "Some polarisation reaches 1 per μm at 3.38 eV, and at 3.64 eV all of them do, a spread of 0.26 eV. The first polarisation lies at 38° from b and the last at 43° from c, 89° apart.", "Up to 10 eV, the mean ε₂, smoothed by 0.1 eV, has peaks of 4.9 at 3.6 eV, 4.9 at 4.5 eV, 3.5 at 6.0 eV and 2.1 at 8.6 eV.", "The remaining notes are on the crystal's structure and ground state.", "Its volume ends 8% smaller than in the measured structure from which it began. The calculation leaves out thermal and zero-point expansion."]}, "run_times": {"this_property": ["HSE06 single point with band energies (72 atoms, 8 k-points, bands at 4 k-points): 54 s on 32 vCPUs (Intel Xeon).", "r²SCAN+rVV10 single point with independent-particle optics (72 atoms, 24 k-points, 12-point k-mesh for the optics, 300 bands, k·p interpolation between the k-points): 77 s on 16 vCPUs (Intel Xeon).", "r²SCAN+rVV10 single point with independent-particle optics (72 atoms, 24 k-points, 1 k-point for the optics, 104 empty bands): 64 s on 16 vCPUs (Intel Xeon).", "Together these used 66 vCPU-minutes."]}}